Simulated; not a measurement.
{"formula": "Rb2U3WO12", "space_group": "C2/m", "property": "Bader charges", "method": {"name": "r²SCAN+U (U = 1 eV on uranium and 3 eV on W), with Bader's analysis of the density", "program": "our DFT code", "known_error": "In our tests on over 100 crystals, our DFT code's and VASP's mean charges of an element differed by 0.01 e in the median, and by about 0.3 e at most, in perchlorates, where our DFT code's match a calculation with all the electrons."}, "notes": ["Sites are numbered by element in the order of the structure's list, and are given only where an element's atoms differ by 0.05 e or more.", "A Bader charge is not an oxidation state: in a salt it's usually smaller, and in an alloy it also counts how the atoms share the space.", "Our own script averages the atoms' charges, and gives any maximum of the density on a bond between two like atoms of a non-metal or metalloid to those atoms.", "The values leave out spin–orbit coupling.", "The remaining notes are on the crystal's structure and ground state.", "The ground state's moments on uranium are the spins alone, without the orbital moments that spin–orbit coupling brings. The real moments on uranium, and their order, may be quite different, or they may vanish.", "In our tests on UO₂, CeO₂ and CeF₃, the gap in r²SCAN+U was about 1 to 3 eV too narrow (against the measured gaps in Chen and Kaltsoyannis, J. Phys. Chem. C 126, 11426, 2022; Lukens et al., Chemical Science, 2023; and Itoh et al., Journal of Luminescence, 2009).", "With spin–orbit coupling a gap in r²SCAN+U is usually too narrow, so it needn't be nearer the real one than the gap without.", "r²SCAN+U can choose the wrong magnetic order, or give one to a crystal that really has none.", "With a U, an order of the d orbitals can distort a crystal far more than it really does."], "caution": "The crystal's structure or ground state is in some doubt; see the notes after the results.", "values": {"mean_charges_e": {"Rb": 0.93, "U": 2.95, "W": 3.27, "O": -1.17}, "charges_of_unlike_sites_e": {"U1": 3.07, "U2": 2.89}, "mean_basin_volumes_Å3": {"Rb": 32.4, "U": 15.1, "W": 8.5, "O": 17.1}}, "structure": {"cell": {"a": 13.2, "b": 7.8, "c": 7.732, "beta": 123.62}, "sites": [["Rb", "4i", 0.3862, 0, 0.1597], ["U", "2a", 0, 0, 0], ["U", "4f", 0.25, 0.25, 0.5], ["W", "2c", 0, 0, 0.5], ["O", "4i", 0.0543, 0, 0.7859], ["O", "4i", 0.3249, 0, 0.5638], ["O", "8j", 0.1165, 0.1757, 0.5608], ["O", "8j", 0.1256, 0.1869, 0.1711]], "relaxed_in": "r²SCAN+U (U = 1 eV on uranium and 3 eV on W)", "starting_structure": "a calculated one from the Alexandria database"}, "ground_state": {"method": "r²SCAN+U", "program": "our DFT code", "energy_above_hull_meV_per_atom": 47, "magnetic_order": "antiferromagnetic"}, "notes_on_the_results": {"notes": ["The basins leave out 2% of the cell, where the density is under 0.001 electrons per bohr³.", "The remaining notes are on the crystal's structure and ground state.", "The crystal's relaxation began in space group R-3m with 18 atoms in the primitive cell, and didn't keep that symmetry.", "The ground state's band edges weren't searched for again with spin–orbit coupling, so its gap with that may be too wide."]}, "run_times": {"this_property": ["Our DFT code, r²SCAN+U single point with Bader charges (36 atoms, 64 k-points, spin-polarised): 2.3 min on 16 vCPUs (Intel Xeon)."]}}